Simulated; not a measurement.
{"formula": "CeHf7O16", "space_group": "P-1", "property": "orbital make-up of the electronic states", "method": {"name": "r²SCAN, with Löwdin's projections of the states", "program": "our DFT code", "known_error": "In our tests on 61 crystals, our DFT code and VASP agreed within 0.05 eV on a centre and 1 point on a share nine times in ten, but another choice of orbitals often changes a share by 10 to 60% of itself, and typically moves a centre by 0.1 eV, or by 0.3 for an early metal's d and 0.7 for a metal's p."}, "notes": ["Our DFT code projects the states on free atoms' orbitals, made orthogonal by Löwdin's method, and our own script averages over energy, so counts and shares are approximate.", "A shell's centre is the mean energy of the middle 80% of its filled states, over all its element's atoms, and its marks are the means around their 10% and 90% points. Its count includes its share of the bonds, so a formally empty shell has one too.", "What a shell has below the lowest energy that is counted, as in the 2s bands of N, O and F, is left out, so its count can be short.", "Energies are from the valence-band top, and states are counted down to −12 eV. A shell may have gaps between its marks, so its centre is a mean and needn't be a level. Weight in a distant band can pull a mark far out, and the centre too.", "The shares of the highest filled and the lowest empty state are means over any states that are degenerate with them. Those within 0.3 eV can differ, since a flatter band nearby can outweigh that state.", "The rest of the states lies in shells that aren't named, such as most elements' outer s, or in no orbital, as between the atoms. Most metals' empty p shells aren't projected on, so their neighbours' counts and shares take in part of that weight.", "The d shell of Ce is wide enough to take in part of the neighbours' states, so its weight in the filled states can be too high.", "These states are calculated without spin–orbit coupling, which would split Ce 4f and Hf 5d.", "The remaining notes are on the crystal's structure and ground state.", "The gap in r²SCAN is typically 20 to 30% too narrow, by our tests."], "values": {"filled_shells": {"Ce 5d": {"electrons_per_atom": 1.4, "centre_eV": -3.18, "lower_mark_eV": -4.6, "upper_mark_eV": -1.2}, "Ce 4f": {"electrons_per_atom": 0.9, "centre_eV": -1.49, "lower_mark_eV": -3.3, "upper_mark_eV": -0.4}, "Hf 5d": {"electrons_per_atom": 1.6, "centre_eV": -3.28, "lower_mark_eV": -4.6, "upper_mark_eV": -1.3}, "O 2p": {"electrons_per_atom": 4.9, "centre_eV": -2.29, "lower_mark_eV": -4.3, "upper_mark_eV": -0.6}}, "shares_within_0.3_eV_of_the_valence_band_top_percent": {"O 2p": 94, "Hf 5d": 2, "Ce 4f": 2, "the rest": 2}, "shares_within_0.3_eV_of_the_conduction_band_bottom_percent": {"Ce 4f": 95, "O 2p": 3, "Hf 5d": 1}, "shares_of_the_highest_filled_state_percent": {"O 2p": 97, "Ce 4f": 1, "the rest": 1}, "shares_of_the_lowest_empty_state_percent": {"Ce 4f": 96, "O 2p": 2, "Hf 5d": 1, "the rest": 1}}, "structure": {"cell": {"a": 8.584, "b": 8.612, "c": 9.554, "alpha": 110.58, "beta": 107.66, "gamma": 105.43}, "sites": [["Ce", "2i", 0.1283, 0.1184, 0.2786], ["Hf", "2i", 0.1264, 0.6138, 0.7828], ["Hf", "2i", 0.1665, 0.9082, 0.5343], ["Hf", "2i", 0.1692, 0.4147, 0.0368], ["Hf", "2i", 0.3324, 0.5979, 0.4696], ["Hf", "2i", 0.3392, 0.0962, 0.9654], ["Hf", "2i", 0.3753, 0.3843, 0.7178], ["Hf", "2i", 0.3787, 0.8784, 0.215], ["O", "2i", 0.086, 0.6326, 0.3987], ["O", "2i", 0.0994, 0.1407, 0.9066], ["O", "2i", 0.1112, 0.6467, 0.0144], ["O", "2i", 0.1116, 0.1478, 0.5237], ["O", "2i", 0.1328, 0.3654, 0.2395], ["O", "2i", 0.1457, 0.8486, 0.7405], ["O", "2i", 0.2375, 0.4476, 0.8582], ["O", "2i", 0.2383, 0.9346, 0.356], ["O", "2i", 0.2625, 0.5519, 0.6414], ["O", "2i", 0.275, 0.0464, 0.137], ["O", "2i", 0.3675, 0.1541, 0.7632], ["O", "2i", 0.3691, 0.6546, 0.2631], ["O", "2i", 0.3919, 0.8456, 0.9838], ["O", "2i", 0.3981, 0.3623, 0.4954], ["O", "2i", 0.4131, 0.8728, 0.6079], ["O", "2i", 0.4131, 0.3733, 0.1085]], "relaxed_in": "r²SCAN", "starting_structure": "an ordered model of a disordered alloy, made by putting other elements into a structure from the Materials Project or the Crystallography Open Database and relaxing it with the learned potential PET-OMat"}, "ground_state": {"method": "r²SCAN", "program": "our DFT code", "energy_above_hull_meV_per_atom": 33, "magnetic_order": "none"}, "run_times": {"this_property": ["Our DFT code, r²SCAN single point with density of states (48 atoms, 48 k-points, 448-point k-mesh for the density of states): 7.8 min on 16 vCPUs (AMD EPYC)."]}}